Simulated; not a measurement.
{"material": "amorphous MgSiO₃ on Si", "family": "amorphous insulators on silicon, germanium and other cubic channels", "design": {"channel": "Si", "host": "Mg", "guest": "Si", "share": 0.5, "nitrogen": 0}, "what": "one periodic stack of amorphous MgSiO₃ and Si(001), with two interfaces", "formula": "Mg27O97Si115", "method": "A stack is periodic, with two abrupt interfaces on Si(001), and has no native oxide, interlayer, hydrogen or fixed charge. The insulator has just enough extra anions to take the electrons of the faces' cut bonds. The insulator was melted and quenched between the faces by the learned potential PET-MAD, with every mass set to 25 u, under restraints that keep the channel whole, its back bonds free of anions, the anions apart and the film unpolarised. Then r²SCAN relaxed it for up to about eight steps at one k-point, with the channel's inner planes held, and lined up the two sides by the potentials at their atoms. The insulator's edges are medians over 6 cells of the glass alone, which PET-MAD quenched and r²SCAN relaxed. They are from PBE0 with 1/ε∞ of exact exchange, in one snapshot of PET-MAD's zero-point and 300 K vibrations. The channel's edges are HSE06's at r²SCAN's lattice, with the valence edge raised as spin–orbit coupling raises r²SCAN's. The code is our DFT code, but for the channel's lattice and spin–orbit shift and the glass's ε∞, which are VASP's.", "check_against_measurements": {"summary": "This method failed its check, against internal photoemission from one group on 12 channels and photoemission from seven groups on silicon. Between channels, a change in the insulator's conduction edge over the channel's valence edge was 0.68 eV off (root mean square), where 0.5 was allowed and predicting no change gives 0.70. A change of insulator was 0.69 eV off for electrons, against 0.64, and 0.87 for holes, against 0.92. Without silica, both were about twice as far off as predicting no change. Against internal photoemission, the conduction edges of insulators other than silica lay 0.5 eV too low on silicon, on average, and 0.5 eV too high on germanium. Barriers for holes were 0.7 eV too high on average, and Al₂O₃'s and HfO₂'s on silicon 0.9 to 2.3 eV too high. Nine of the alloy channels weren't compared, SiGe among them. The channel's gap, which the barrier for electrons subtracts, is unchecked, as are the density, the permittivity and the bonds.", "properties": {}}, "caveats": ["The potential feels no long-range field, and it sets where the ions near the interface end up, and so the interface's dipole. Melting eight pairs again in r²SCAN moved their mean barriers by up to 0.7 eV, and the standard errors leave that out.", "A stack has a gap if r²SCAN gives it over 0.3 eV at its one k-point. The others are averaged in, and the mean is unsound if they are the majority.", "By our own rule, a cell is partly crystallised if its cations' strongest Bragg peak is over half a perfect crystal's. Glassy ones have 0.15 to 0.4 of it, and some lie between.", "The hybrid's gaps of these glasses can miss those of real films by about 2 eV either way. Silica's is 9.9 eV against a measured 8.9 (Afanas'ev and Stesmans, 2000)."], "against_photoemission": "This very pair wasn't compared. In the check's Si₀.₆Hf₀.₄O₂ on Si, the insulator's conduction edge over the channel's valence edge is 0.28 eV above one group's measured value, and the barrier for holes is 1.22 eV above one group's measured value. In the check's MgO on Si, the insulator's conduction edge over the channel's valence edge is 0.80 eV below one group's measured value, and the barrier for holes is 0.31 eV above what follows from that group's gap of the insulator. In the check's SiO₂ on Si, the insulator's conduction edge over the channel's valence edge is 0.11 eV below the median of 3 series of measurements (whose values span 0.2 eV), and the barrier for holes is 1.13 eV above the median of 5 series of measurements (whose values span 0.5 eV). This design may miss by another amount.", "this_stack": {"electron_barrier_ev": 3.349, "hole_barrier_ev": 3.395, "r2scan_gap_at_one_k_point_ev": 0.016}, "mean_of_all_stacks": {"electron_barrier_ev": 2.163, "hole_barrier_ev": 4.581, "percent_with_a_gap": 90.0}, "partly_crystallised": false, "strongest_bragg_peak_of_the_cations": 0.198, "mean_atom_of_the_channel_faces": {"bonds_to_insulator_anions": 1.875, "bonds_to_insulator_cations": 0.125, "bonds_along_the_face": 0.125, "share_with_under_four_bonds": 0.0}, "largest_force_left_ev_angstrom": 0.116, "quench_ps": 13.8, "structure_from_learned_potential": {"lattice_angstrom": [[10.88, 0.0, 0.0], [0.0, 10.88, 0.0], [0.0, 0.0, 32.607]], "sites_fractional": [["Si", 0.0352, 0.0431, 0.4204], ["Si", 0.2439, 0.251, 0.4117], ["Si", 0.0305, 0.5187, 0.4126], ["Si", 0.2196, 0.73, 0.4149], ["Si", 0.5126, 0.032, 0.4254], ["Si", 0.7258, 0.2344, 0.4252], ["Si", 0.5281, 0.5301, 0.4202], ["Si", 0.7308, 0.7463, 0.4147], ["Si", 0.1308, 0.3813, 0.3699], ["Si", 0.3816, 0.1284, 0.3762], ["Si", 0.1202, 0.8831, 0.3768], ["Si", 0.3742, 0.6253, 0.3781], ["Si", 0.6268, 0.3766, 0.3799], ["Si", 0.8733, 0.1324, 0.3812], ["Si", 0.6205, 0.8925, 0.3786], ["Si", 0.877, 0.6302, 0.3766], ["Si", 0.9962, 0.2513, 0.3344], ["Si", 0.254, 0.0006, 0.3347], ["Si", 0.9993, 0.7549, 0.3341], ["Si", 0.258, 0.5055, 0.332], ["Si", 0.5044, 0.2547, 0.3349], ["Si", 0.7538, 0.0058, 0.336], ["Si", 0.4998, 0.7557, 0.3361], ["Si", 0.7521, 0.4998, 0.3355], ["Si", 0.125, 0.125, 0.292], ["Si", 0.375, 0.375, 0.292], ["Si", 0.125, 0.625, 0.292], ["Si", 0.375, 0.875, 0.292], ["Si", 0.625, 0.125, 0.292], ["Si", 0.875, 0.375, 0.292], ["Si", 0.625, 0.625, 0.292], ["Si", 0.875, 0.875, 0.292], ["Si", 0.0, 0.0, 0.2502], ["Si", 0.25, 0.25, 0.2502], ["Si", 0.0, 0.5, 0.2502], ["Si", 0.25, 0.75, 0.2502], ["Si", 0.5, 0.0, 0.2502], ["Si", 0.75, 0.25, 0.2502], ["Si", 0.5, 0.5, 0.2502], ["Si", 0.75, 0.75, 0.2502], ["Si", 0.125, 0.375, 0.2085], ["Si", 0.375, 0.125, 0.2085], ["Si", 0.125, 0.875, 0.2085], ["Si", 0.375, 0.625, 0.2085], ["Si", 0.625, 0.375, 0.2085], ["Si", 0.875, 0.125, 0.2085], ["Si", 0.625, 0.875, 0.2085], ["Si", 0.875, 0.625, 0.2085], ["Si", 0.0, 0.25, 0.1668], ["Si", 0.25, 0.0, 0.1668], ["Si", 0.0, 0.75, 0.1668], ["Si", 0.25, 0.5, 0.1668], ["Si", 0.5, 0.25, 0.1668], ["Si", 0.75, 0.0, 0.1668], ["Si", 0.5, 0.75, 0.1668], ["Si", 0.75, 0.5, 0.1668], ["Si", 0.125, 0.125, 0.1251], ["Si", 0.375, 0.375, 0.1251], ["Si", 0.125, 0.625, 0.1251], ["Si", 0.375, 0.875, 0.1251], ["Si", 0.625, 0.125, 0.1251], ["Si", 0.875, 0.375, 0.1251], ["Si", 0.625, 0.625, 0.1251], ["Si", 0.875, 0.875, 0.1251], ["Si", 0.0089, 0.9944, 0.0822], ["Si", 0.2515, 0.243, 0.085], ["Si", 0.9964, 0.5061, 0.0853], ["Si", 0.2476, 0.7498, 0.0839], ["Si", 0.507, 0.9971, 0.0847], ["Si", 0.7527, 0.2429, 0.0834], ["Si", 0.5089, 0.4942, 0.0828], ["Si", 0.7524, 0.746, 0.0821], ["Si", 0.1186, 0.3724, 0.0489], ["Si", 0.3729, 0.1094, 0.0446], ["Si", 0.1271, 0.865, 0.0373], ["Si", 0.3814, 0.629, 0.0459], ["Si", 0.6322, 0.3619, 0.039], ["Si", 0.8854, 0.1233, 0.0423], ["Si", 0.6336, 0.8792, 0.0415], ["Si", 0.8744, 0.6176, 0.0386], ["Si", 0.9723, 0.2877, 0.0045], ["Si", 0.2835, 0.965, 0.998], ["Si", 0.977, 0.7609, 0.9939], ["Si", 0.2629, 0.482, 0.0121], ["Si", 0.4675, 0.2559, 0.0029], ["Si", 0.7824, 0.9835, 0.9993], ["Si", 0.4969, 0.7598, 0.0032], ["Si", 0.8034, 0.4408, 0.0005], ["Si", 0.7357, 0.09, 0.9104], ["O", 0.6929, 0.5181, 0.8795], ["O", 0.4052, 0.108, 0.6803], ["Mg", 0.3781, 0.1629, 0.7362], ["Mg", 0.6829, 0.7466, 0.6843], ["O", 0.3071, 0.3183, 0.4497], ["Mg", 0.5772, 0.178, 0.6807], ["Mg", 0.5642, 0.8622, 0.5191], ["O", 0.8161, 0.6824, 0.648], ["Mg", 0.3435, 0.6726, 0.5584], ["O", 0.499, 0.0327, 0.7516], ["Si", 0.4372, 0.3783, 0.5682], ["O", 0.5706, 0.7524, 0.7399], ["O", 0.8796, 0.0044, 0.6175], ["Mg", 0.8582, 0.1105, 0.7913], ["Si", 0.7839, 0.6818, 0.4969], ["O", 0.7679, 0.7906, 0.4624], ["O", 0.7848, 0.6661, 0.7424], ["Si", 0.1175, 0.6457, 0.6188], ["O", 0.0386, 0.1702, 0.8867], ["O", 0.0052, 0.0155, 0.4686], ["O", 0.3679, 0.9726, 0.8833], ["O", 0.9958, 0.7395, 0.7842], ["Mg", 0.3858, 0.334, 0.8334], ["O", 0.0806, 0.7736, 0.6402], ["Si", 0.5997, 0.3716, 0.7624], ["O", 0.1671, 0.876, 0.7497], ["O", 0.025, 0.4203, 0.9048], ["Mg", 0.0011, 0.5824, 0.5475], ["Si", 0.4035, 0.5983, 0.8875], ["Si", 0.6698, 0.6572, 0.8623], ["O", 0.7386, 0.0633, 0.9604], ["O", 0.7998, 0.554, 0.4708], ["O", 0.2794, 0.674, 0.9022], ["Mg", 0.1478, 0.2372, 0.5806], ["Si", 0.8798, 0.3803, 0.7881], ["O", 0.7907, 0.3037, 0.465], ["O", 0.4836, 0.4168, 0.6143], ["Si", 0.806, 0.0051, 0.7185], ["O", 0.9629, 0.2362, 0.5914], ["O", 0.9278, 0.4251, 0.5267], ["O", 0.233, 0.2806, 0.9118], ["Si", 0.6479, 0.6525, 0.7641], ["Si", 0.8596, 0.5458, 0.6389], ["Mg", 0.4692, 0.8801, 0.7186], ["Mg", 0.0886, 0.0272, 0.7659], ["O", 0.9938, 0.282, 0.7794], ["O", 0.2133, 0.6454, 0.7549], ["O", 0.9905, 0.4311, 0.451], ["O", 0.2085, 0.7498, 0.8247], ["O", 0.6179, 0.6498, 0.4214], ["O", 0.7471, 0.1729, 0.5728], ["O", 0.2289, 0.3727, 0.8005], ["Si", 0.3221, 0.8914, 0.4892], ["O", 0.1497, 0.3663, 0.7226], ["O", 0.6661, 0.6676, 0.8127], ["O", 0.5256, 0.6856, 0.879], ["O", 0.7689, 0.743, 0.8845], ["Mg", 0.6216, 0.5566, 0.9348], ["Si", 0.997, 0.0352, 0.8706], ["O", 0.4546, 0.225, 0.9551], ["Mg", 0.8073, 0.3518, 0.5664], ["Si", 0.148, 0.7584, 0.7799], ["Mg", 0.8328, 0.4072, 0.8941], ["O", 0.7411, 0.1275, 0.6995], ["O", 0.9348, 0.5124, 0.7761], ["O", 0.3657, 0.5119, 0.8488], ["Mg", 0.1263, 0.5823, 0.9239], ["O", 0.5523, 0.8601, 0.6626], ["Mg", 0.075, 0.4887, 0.6924], ["O", 0.5933, 0.5176, 0.7525], ["O", 0.4524, 0.5045, 0.9232], ["O", 0.5172, 0.2591, 0.5526], ["O", 0.551, 0.3584, 0.8087], ["Si", 0.5835, 0.5262, 0.5136], ["Mg", 0.168, 0.7498, 0.6986], ["Si", 0.1474, 0.3, 0.7657], ["O", 0.7293, 0.9645, 0.762], ["O", 0.0106, 0.6473, 0.7109], ["O", 0.9329, 0.0559, 0.7388], ["O", 0.7703, 0.466, 0.9536], ["O", 0.5844, 0.0125, 0.5455], ["O", 0.6083, 0.0274, 0.8963], ["Si", 0.4227, 0.8287, 0.6409], ["O", 0.6207, 0.1314, 0.441], ["Mg", 0.9083, 0.8471, 0.6424], ["Mg", 0.2601, 0.5548, 0.8035], ["O", 0.8769, 0.8737, 0.9823], ["O", 0.9724, 0.0357, 0.5452], ["Si", 0.8701, 0.4236, 0.4808], ["O", 0.6368, 0.6745, 0.5157], ["Mg", 0.2614, 0.2946, 0.5033], ["O", 0.3616, 0.9478, 0.6197], ["O", 0.1671, 0.6412, 0.5715], ["O", 0.3904, 0.8602, 0.9891], ["Si", 0.9303, 0.6456, 0.752], ["Si", 0.612, 0.4533, 0.6402], ["Mg", 0.9076, 0.8238, 0.9067], ["O", 0.8849, 0.7022, 0.5304], ["O", 0.2932, 0.359, 0.558], ["O", 0.8564, 0.011, 0.8923], ["O", 0.9866, 0.5596, 0.6096], ["O", 0.8129, 0.884, 0.6917], ["O", 0.144, 0.1456, 0.4267], ["O", 0.57, 0.5723, 0.6654], ["O", 0.2004, 0.571, 0.6532], ["O", 0.2714, 0.7955, 0.4559], ["O", 0.9004, 0.4459, 0.6738], ["Si", 0.0795, 0.0529, 0.5106], ["Si", 0.0842, 0.2854, 0.9146], ["O", 0.0661, 0.9131, 0.8877], ["O", 0.7605, 0.3455, 0.7561], ["Si", 0.6099, 0.0266, 0.785], ["O", 0.7451, 0.4771, 0.6125], ["O", 0.6851, 0.1398, 0.8068], ["O", 0.2143, 0.499, 0.9664], ["O", 0.4607, 0.5169, 0.5442], ["O", 0.3448, 0.7795, 0.6825], ["O", 0.1229, 0.6247, 0.4319], ["Mg", 0.6608, 0.2749, 0.8458], ["O", 0.2397, 0.037, 0.9593], ["O", 0.683, 0.4354, 0.5306], ["O", 0.3711, 0.3753, 0.0055], ["O", 0.993, 0.0386, 0.8214], ["O", 0.4125, 0.7107, 0.6108], ["Mg", 0.3881, 0.5984, 0.6584], ["O", 0.6535, 0.334, 0.6649], ["O", 0.5409, 0.9594, 0.8237], ["O", 0.3932, 0.8103, 0.5234], ["O", 0.8299, 0.3557, 0.8331], ["O", 0.531, 0.1271, 0.6166], ["O", 0.0124, 0.7094, 0.9488], ["O", 0.0329, 0.2489, 0.961], ["O", 0.4561, 0.1804, 0.861], ["O", 0.5194, 0.4981, 0.4692], ["O", 0.2096, 0.1622, 0.7626], ["Mg", 0.3331, 0.125, 0.9178], ["Mg", 0.2402, 0.84, 0.8758], ["Si", 0.383, 0.0924, 0.6313], ["Si", 0.8945, 0.1043, 0.5832], ["Si", 0.4918, 0.0326, 0.864], ["O", 0.4407, 0.9691, 0.4669], ["O", 0.521, 0.2822, 0.7334], ["O", 0.1354, 0.1873, 0.5207], ["O", 0.2757, 0.1713, 0.6129], ["Mg", 0.8044, 0.3008, 0.6948], ["O", 0.5819, 0.6829, 0.9741], ["Mg", 0.3482, 0.3797, 0.9414], ["O", 0.7446, 0.2329, 0.899], ["O", 0.2079, 0.9672, 0.5088], ["Si", 0.596, 0.136, 0.5703]]}, "structure_after_r2scan": {"lattice_angstrom": [[10.88, 0.0, 0.0], [0.0, 10.88, 0.0], [0.0, 0.0, 32.607]], "sites_fractional": [["Si", 0.0315, 0.0392, 0.4177], ["Si", 0.2432, 0.2469, 0.4117], ["Si", 0.0258, 0.5168, 0.4118], ["Si", 0.2179, 0.7274, 0.4138], ["Si", 0.5046, 0.0315, 0.4234], ["Si", 0.7206, 0.2313, 0.4233], ["Si", 0.5255, 0.5284, 0.4182], ["Si", 0.729, 0.7435, 0.4127], ["Si", 0.1295, 0.3798, 0.3701], ["Si", 0.379, 0.1277, 0.3737], ["Si", 0.1189, 0.8802, 0.3756], ["Si", 0.3715, 0.624, 0.3768], ["Si", 0.6242, 0.3748, 0.3784], ["Si", 0.8695, 0.1306, 0.3799], ["Si", 0.6164, 0.8917, 0.3779], ["Si", 0.8754, 0.6286, 0.375], ["Si", 0.9957, 0.2501, 0.3344], ["Si", 0.2519, 0.9988, 0.3341], ["Si", 0.9989, 0.7527, 0.3333], ["Si", 0.2556, 0.5034, 0.3318], ["Si", 0.5033, 0.2535, 0.3338], ["Si", 0.7511, 0.004, 0.3354], ["Si", 0.4987, 0.7541, 0.3357], ["Si", 0.7507, 0.4981, 0.3349], ["Si", 0.125, 0.125, 0.292], ["Si", 0.375, 0.375, 0.292], ["Si", 0.125, 0.625, 0.292], ["Si", 0.375, 0.875, 0.292], ["Si", 0.625, 0.125, 0.292], ["Si", 0.875, 0.375, 0.292], ["Si", 0.625, 0.625, 0.292], ["Si", 0.875, 0.875, 0.292], ["Si", 0.0, 0.0, 0.2502], ["Si", 0.25, 0.25, 0.2502], ["Si", 0.0, 0.5, 0.2502], ["Si", 0.25, 0.75, 0.2502], ["Si", 0.5, 0.0, 0.2502], ["Si", 0.75, 0.25, 0.2502], ["Si", 0.5, 0.5, 0.2502], ["Si", 0.75, 0.75, 0.2502], ["Si", 0.125, 0.375, 0.2085], ["Si", 0.375, 0.125, 0.2085], ["Si", 0.125, 0.875, 0.2085], ["Si", 0.375, 0.625, 0.2085], ["Si", 0.625, 0.375, 0.2085], ["Si", 0.875, 0.125, 0.2085], ["Si", 0.625, 0.875, 0.2085], ["Si", 0.875, 0.625, 0.2085], ["Si", 0.0, 0.25, 0.1668], ["Si", 0.25, 0.0, 0.1668], ["Si", 0.0, 0.75, 0.1668], ["Si", 0.25, 0.5, 0.1668], ["Si", 0.5, 0.25, 0.1668], ["Si", 0.75, 0.0, 0.1668], ["Si", 0.5, 0.75, 0.1668], ["Si", 0.75, 0.5, 0.1668], ["Si", 0.125, 0.125, 0.1251], ["Si", 0.375, 0.375, 0.1251], ["Si", 0.125, 0.625, 0.1251], ["Si", 0.375, 0.875, 0.1251], ["Si", 0.625, 0.125, 0.1251], ["Si", 0.875, 0.375, 0.1251], ["Si", 0.625, 0.625, 0.1251], ["Si", 0.875, 0.875, 0.1251], ["Si", 0.0066, 0.9959, 0.0817], ["Si", 0.2504, 0.2443, 0.0845], ["Si", 0.9962, 0.507, 0.0846], ["Si", 0.2471, 0.7505, 0.0833], ["Si", 0.5056, 0.9974, 0.084], ["Si", 0.7511, 0.2434, 0.0829], ["Si", 0.5074, 0.4949, 0.0822], ["Si", 0.7517, 0.7461, 0.0817], ["Si", 0.1172, 0.3727, 0.0477], ["Si", 0.372, 0.1116, 0.0439], ["Si", 0.1236, 0.8658, 0.0369], ["Si", 0.3793, 0.629, 0.0449], ["Si", 0.6295, 0.3625, 0.0381], ["Si", 0.8831, 0.1243, 0.0409], ["Si", 0.6315, 0.8785, 0.041], ["Si", 0.8717, 0.6175, 0.0375], ["Si", 0.9685, 0.2909, 0.0036], ["Si", 0.2803, 0.9664, 0.9978], ["Si", 0.972, 0.7633, 0.9927], ["Si", 0.2604, 0.4835, 0.0104], ["Si", 0.4646, 0.2577, 0.0011], ["Si", 0.7772, 0.9843, 0.9983], ["Si", 0.4925, 0.7617, 0.0012], ["Si", 0.7991, 0.4413, 0.9995], ["Si", 0.7252, 0.0905, 0.9097], ["O", 0.6903, 0.5261, 0.8778], ["O", 0.3905, 0.1194, 0.6765], ["Mg", 0.3617, 0.1678, 0.7338], ["Mg", 0.6763, 0.7579, 0.6851], ["O", 0.3101, 0.3004, 0.4509], ["Mg", 0.5646, 0.1786, 0.6815], ["Mg", 0.5572, 0.8405, 0.534], ["O", 0.7984, 0.6848, 0.6456], ["Mg", 0.3282, 0.6706, 0.5576], ["O", 0.4817, 0.0373, 0.7489], ["Si", 0.4243, 0.3768, 0.5647], ["O", 0.5529, 0.7494, 0.7373], ["O", 0.8547, 0.9954, 0.6104], ["Mg", 0.8536, 0.1344, 0.7939], ["Si", 0.7785, 0.6764, 0.4949], ["O", 0.7693, 0.7834, 0.4595], ["O", 0.7695, 0.6712, 0.7394], ["Si", 0.103, 0.6461, 0.6178], ["O", 0.0296, 0.1756, 0.8856], ["O", 0.0014, 0.0117, 0.4655], ["O", 0.3567, 0.9785, 0.8814], ["O", 0.9813, 0.7453, 0.7821], ["Mg", 0.3743, 0.3392, 0.8322], ["O", 0.067, 0.7762, 0.6376], ["Si", 0.5871, 0.3741, 0.761], ["O", 0.1521, 0.8797, 0.7475], ["O", 0.0188, 0.4241, 0.9017], ["Mg", 0.9932, 0.5756, 0.5468], ["Si", 0.3968, 0.602, 0.8852], ["Si", 0.6626, 0.6643, 0.8605], ["O", 0.7273, 0.0626, 0.9595], ["O", 0.7896, 0.5481, 0.4687], ["O", 0.2723, 0.6767, 0.8998], ["Mg", 0.1306, 0.2403, 0.5769], ["Si", 0.8649, 0.3856, 0.7861], ["O", 0.7847, 0.2986, 0.463], ["O", 0.4801, 0.4037, 0.6094], ["Si", 0.7916, 0.006, 0.7193], ["O", 0.9451, 0.2311, 0.5872], ["O", 0.9184, 0.4204, 0.5252], ["O", 0.2271, 0.2834, 0.9096], ["Si", 0.6338, 0.6544, 0.7625], ["Si", 0.8444, 0.5479, 0.6381], ["Mg", 0.4534, 0.8799, 0.7184], ["Mg", 0.0729, 0.0288, 0.7664], ["O", 0.9808, 0.2893, 0.7764], ["O", 0.1973, 0.6485, 0.7531], ["O", 0.981, 0.429, 0.449], ["O", 0.1954, 0.756, 0.8228], ["O", 0.6162, 0.6468, 0.4173], ["O", 0.7295, 0.1715, 0.5668], ["O", 0.2165, 0.3767, 0.7983], ["Si", 0.3188, 0.8893, 0.4876], ["O", 0.1397, 0.3666, 0.7201], ["O", 0.6578, 0.6704, 0.8105], ["O", 0.5169, 0.6902, 0.8756], ["O", 0.7606, 0.7547, 0.8809], ["Mg", 0.6168, 0.5559, 0.9334], ["Si", 0.9879, 0.0395, 0.8707], ["O", 0.4504, 0.2262, 0.953], ["Mg", 0.7962, 0.3493, 0.5656], ["Si", 0.1338, 0.7629, 0.7783], ["Mg", 0.8227, 0.4055, 0.8925], ["O", 0.7293, 0.1272, 0.6983], ["O", 0.918, 0.5184, 0.7746], ["O", 0.3567, 0.5172, 0.8462], ["Mg", 0.1195, 0.5849, 0.9227], ["O", 0.5397, 0.8634, 0.6614], ["Mg", 0.0617, 0.4927, 0.6924], ["O", 0.5809, 0.5194, 0.7505], ["O", 0.4476, 0.5055, 0.9197], ["O", 0.492, 0.2525, 0.5442], ["O", 0.5402, 0.3598, 0.8072], ["Si", 0.5755, 0.5225, 0.5122], ["Mg", 0.1517, 0.7556, 0.6971], ["Si", 0.1352, 0.3035, 0.7638], ["O", 0.7018, 0.9526, 0.7569], ["O", 0.994, 0.6518, 0.7087], ["O", 0.9135, 0.0593, 0.7418], ["O", 0.7651, 0.4634, 0.952], ["O", 0.5671, 0.0093, 0.5415], ["O", 0.6005, 0.0266, 0.8934], ["Si", 0.41, 0.8331, 0.6397], ["O", 0.6134, 0.1304, 0.4379], ["Mg", 0.8955, 0.848, 0.6403], ["Mg", 0.2454, 0.5605, 0.8028], ["O", 0.8713, 0.8753, 0.9799], ["O", 0.9592, 0.0339, 0.5408], ["Si", 0.8615, 0.4194, 0.4796], ["O", 0.6321, 0.6701, 0.5145], ["Mg", 0.2877, 0.2561, 0.5058], ["O", 0.3509, 0.9514, 0.6174], ["O", 0.1544, 0.6391, 0.5706], ["O", 0.3868, 0.8625, 0.9872], ["Si", 0.9146, 0.6518, 0.7503], ["Si", 0.5999, 0.4475, 0.6378], ["Mg", 0.8983, 0.8277, 0.9071], ["O", 0.88, 0.6958, 0.528], ["O", 0.2803, 0.3617, 0.5547], ["O", 0.8478, 0.0151, 0.8919], ["O", 0.9718, 0.5613, 0.6086], ["O", 0.8096, 0.8898, 0.6901], ["O", 0.1402, 0.1411, 0.422], ["O", 0.5511, 0.5642, 0.6621], ["O", 0.187, 0.5729, 0.6518], ["O", 0.2728, 0.789, 0.4546], ["O", 0.8868, 0.4478, 0.6725], ["Si", 0.0725, 0.0469, 0.5086], ["Si", 0.078, 0.2904, 0.9131], ["O", 0.0578, 0.9176, 0.887], ["O", 0.7472, 0.3495, 0.7539], ["Si", 0.5949, 0.0256, 0.7821], ["O", 0.7329, 0.4772, 0.6106], ["O", 0.674, 0.1383, 0.8022], ["O", 0.2108, 0.5014, 0.9646], ["O", 0.451, 0.5169, 0.5416], ["O", 0.3291, 0.7843, 0.6803], ["O", 0.1195, 0.6228, 0.4297], ["Mg", 0.6408, 0.2656, 0.8445], ["O", 0.233, 0.0389, 0.9594], ["O", 0.6726, 0.4281, 0.5284], ["O", 0.3694, 0.3784, 0.0028], ["O", 0.9833, 0.0452, 0.8215], ["O", 0.4036, 0.7153, 0.6088], ["Mg", 0.3746, 0.6039, 0.6592], ["O", 0.6443, 0.3286, 0.6619], ["O", 0.5253, 0.961, 0.821], ["O", 0.388, 0.807, 0.5219], ["O", 0.8164, 0.3478, 0.8304], ["O", 0.5151, 0.1311, 0.6114], ["O", 0.0064, 0.7121, 0.9473], ["O", 0.0271, 0.2559, 0.9594], ["O", 0.4534, 0.1833, 0.8577], ["O", 0.515, 0.4983, 0.4669], ["O", 0.1937, 0.1646, 0.7606], ["Mg", 0.325, 0.1262, 0.9182], ["Mg", 0.2295, 0.8435, 0.8751], ["Si", 0.3697, 0.0976, 0.6279], ["Si", 0.8762, 0.1001, 0.5784], ["Si", 0.482, 0.0344, 0.8621], ["O", 0.4203, 0.9787, 0.4625], ["O", 0.5076, 0.2866, 0.7313], ["O", 0.1332, 0.1792, 0.518], ["O", 0.2623, 0.1714, 0.607], ["Mg", 0.7922, 0.3004, 0.6938], ["O", 0.5745, 0.6881, 0.9701], ["Mg", 0.3436, 0.3818, 0.9398], ["O", 0.7321, 0.2329, 0.8973], ["O", 0.199, 0.9582, 0.5066], ["Si", 0.5785, 0.135, 0.5655]]}, "definitions": "The barrier for holes is the channel's valence edge less the insulator's, and that for electrons is the insulator's conduction edge less the channel's. By our own rule, the glass's valence edge passes over one filled level for every 20 anions, which in oxides usually puts it 0.2 to 0.7 eV under the highest, and with nitrogen can put it further. Its conduction edge passes over up to as many empty levels that are spread over fewer than ten atoms.", "run_times": ["r²SCAN and HSE06 on the channel's crystal in our DFT code (8 atoms): 26 s on 16 vCPUs (Intel Xeon).", "melt, quench and vibrations of the glass with PET-MAD, 6 runs (120 atoms): 3,242 to 4,259 s each on 4 vCPUs (AMD EPYC).", "r²SCAN relaxation of the glass in our DFT code, 6 runs (120 atoms): 161 to 710 s each on 16 vCPUs (Intel Xeon).", "levels of the glass in our DFT code, once with HSE06 and twice with dielectric-dependent PBE0, 6 runs (120 atoms): 285 to 844 s each on 16 vCPUs (AMD EPYC, Intel Xeon).", "melt and quench of the insulator on the channel with PET-MAD, 10 runs (239 atoms): 535 to 1,607 s each on 16 vCPUs (AMD EPYC, Intel Xeon).", "r²SCAN relaxation of the stack in our DFT code, 10 runs (239 atoms): 102 to 289 s each on 16 vCPUs (AMD EPYC, Intel Xeon)."]}